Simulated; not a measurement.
{"formula": "CsZnPO4", "space_group": "Pna2_1", "property": "orbital make-up of the electronic states", "method": {"name": "r²SCAN, with Löwdin's projections of the states", "program": "our DFT code", "known_error": "In our tests on 61 crystals, our DFT code and VASP agreed within 0.05 eV on a centre and 1 point on a share nine times in ten, but another choice of orbitals often changes a share by 10 to 60% of itself, and typically moves a centre by 0.1 eV, or by 0.3 for an early metal's d and 0.7 for a metal's p."}, "notes": ["Our DFT code projects the states on free atoms' orbitals, made orthogonal by Löwdin's method, and our own script averages over energy, so counts and shares are approximate.", "A shell's centre is the mean energy of the middle 80% of its filled states, over all its element's atoms, and its marks are the means around their 10% and 90% points. Its count includes its share of the bonds, so a formally empty shell has one too.", "What a shell has below the lowest energy that is counted, as in the 2s bands of N, O and F, is left out, so its count can be short.", "In our tests against measurement (in arXiv:1505.05245 and arXiv:2007.11150), r²SCAN put the d states of Zn and Cd 1.6 to 3.2 eV too high.", "Energies are from the valence-band top, and states are counted down to −12 eV, or −17 for Cs 5p and Zn 3d. A shell may have gaps between its marks, so its centre is a mean and needn't be a level. Weight in a distant band can pull a mark far out, and the centre too.", "The shares of the highest filled and the lowest empty state are means over any states that are degenerate with them. Those within 0.3 eV can differ, since a flatter band nearby can outweigh that state.", "The empty d shell of Cs isn't projected on, so the other atoms' shares take in part of that weight.", "These states are calculated without spin–orbit coupling, which would split Cs 5p.", "The remaining notes are on the crystal's structure and ground state.", "The gap in r²SCAN is typically 20 to 30% too narrow, by our tests."], "caution": "Some of these results are doubtful; see the notes after them.", "structure": {"cell": {"a": 9.387, "b": 9.269, "c": 5.406}, "sites": [["Cs", "4a", 0.0033, 0.2061, 0], ["Zn", "4a", 0.174, 0.5852, 0.0056], ["P", "4a", 0.1923, 0.4134, 0.5068], ["O", "4a", 0.0306, 0.3928, 0.5098], ["O", "4a", 0.2361, 0.7757, 0.105], ["O", "4a", 0.2362, 0.5411, 0.6743], ["O", "4a", 0.2449, 0.4447, 0.2411]], "relaxed_in": "r²SCAN", "starting_structure": "a calculated one from the Materials Project"}, "values": {"filled_shells": {"Cs 5p": {"electrons_per_atom": 6.0, "centre_eV": -6.16, "lower_mark_eV": -6.5, "upper_mark_eV": -5.0}, "Zn 3d": {"electrons_per_atom": 9.9, "centre_eV": -3.86, "lower_mark_eV": -5.7, "upper_mark_eV": -1.8}, "P 3p": {"electrons_per_atom": 1.1, "centre_eV": -4.81, "lower_mark_eV": -6.3, "upper_mark_eV": -2.2}, "O 2p": {"electrons_per_atom": 5.2, "centre_eV": -2.55, "lower_mark_eV": -6.4, "upper_mark_eV": -0.2}}, "shares_within_0.3_eV_of_the_valence_band_top_percent": {"O 2p": 91, "Zn 3d": 7, "the rest": 2}, "shares_within_0.3_eV_of_the_conduction_band_bottom_percent": {"O 2p": 4, "the rest": 96}, "shares_of_the_highest_filled_state_percent": {"O 2p": 90, "Zn 3d": 8, "the rest": 2}, "shares_of_the_lowest_empty_state_percent": {"O 2p": 2, "the rest": 98}}, "ground_state": {"method": "r²SCAN", "program": "our DFT code", "energy_above_hull_meV_per_atom": 0, "magnetic_order": "none"}, "notes_on_the_results": {"notes": ["The highest energy at which Cs 5p holds most of the states is −6.04 eV, with no empty range between that and the next filled states.", "The rest of the states lies in shells that aren't named, such as most elements' outer s, or in no orbital, as between the atoms. At the conduction-band bottom it is so large that the named shells are a poor description. Most metals' empty p shells aren't projected on, so their neighbours' counts and shares take in part of that weight."]}, "run_times": {"this_property": ["Our DFT code, r²SCAN single point with density of states (28 atoms, 45 k-points, 360-point k-mesh for the density of states): 91 s on 16 vCPUs (AMD EPYC)."]}}